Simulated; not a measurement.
{"formula": "Bi2I4O13", "space_group": "P2_12_12_1", "property": "relaxed structure and ground state", "method": {"name": "optB86b-vdW", "program": "VASP 6.6.1", "in_general": "The crystal is relaxed with density functional theory in VASP, a plane-wave PAW code, using optB86b-vdW, a nonlocal van der Waals functional, with spin. DFT starts from a learned potential's guess (PET-MAD or PET-OMat) where that lies near the starting structure, and from the starting structure too where the guess goes far. A few collinear magnetic orders are tried wherever a moment survives, and the relaxation keeps the starting symmetry unless such an order lowers it. All this is at 0 K, for perfectly ordered crystals, without zero-point energy, spin–orbit coupling or a Hubbard U. VASP gives the energies, forces and stresses, and our own optimiser moves the atoms and the cell, with the stress corrected for the finite cutoff.", "caveats": ["Spin–orbit coupling, which is left out, may narrow this gap. In our tests on 266 insulators with bismuth, pooled over methods from PBE and r²SCAN to hybrids and G₀W₀, it took 0.45 eV off the gap in the median, and up to 1.7."]}, "structure": {"cell": {"a": 5.667, "b": 12.35, "c": 16.907}, "sites": [["Bi", "4a", 0.2195, 0.1535, 0.1753], ["Bi", "4a", 0.2376, 0.5108, 0.2011], ["I", "4a", 0.0645, 0.1412, 0.9703], ["I", "4a", 0.1247, 0.5482, 0.9291], ["I", "4a", 0.1918, 0.828, 0.2358], ["I", "4a", 0.2376, 0.8318, 0.9133], ["O", "4a", 0.0195, 0.0693, 0.4002], ["O", "4a", 0.0378, 0.505, 0.5581], ["O", "4a", 0.0462, 0.6302, 0.4247], ["O", "4a", 0.0646, 0.1684, 0.5556], ["O", "4a", 0.0748, 0.537, 0.8211], ["O", "4a", 0.0903, 0.9414, 0.549], ["O", "4a", 0.0845, 0.3311, 0.2017], ["O", "4a", 0.0891, 0.8435, 0.8155], ["O", "4a", 0.0925, 0.2926, 0.393], ["O", "4a", 0.0946, 0.9841, 0.2239], ["O", "4a", 0.0936, 0.1537, 0.8157], ["O", "4a", 0.1374, 0.6669, 0.2629], ["O", "4a", 0.201, 0.7165, 0.5588]], "relaxed_in": "optB86b-vdW", "starting_structure": "a measured one from the Crystallography Open Database", "before_relaxation": {"space_group": "P2_12_12_1", "cell": {"a": 5.683, "b": 12.394, "c": 16.849}, "sites": [["Bi", "4a", 0.216, 0.1559, 0.175], ["Bi", "4a", 0.2277, 0.5123, 0.2027], ["I", "4a", 0.0604, 0.1405, 0.97], ["I", "4a", 0.1202, 0.547, 0.9276], ["I", "4a", 0.1887, 0.8279, 0.2353], ["I", "4a", 0.236, 0.8325, 0.9115], ["O", "4a", 0.0286, 0.0683, 0.3987], ["O", "4a", 0.0369, 0.5066, 0.5579], ["O", "4a", 0.0416, 0.632, 0.4238], ["O", "4a", 0.0634, 0.1642, 0.5576], ["O", "4a", 0.0818, 0.537, 0.8196], ["O", "4a", 0.0861, 0.9418, 0.5498], ["O", "4a", 0.0867, 0.3312, 0.2025], ["O", "4a", 0.0867, 0.8439, 0.8164], ["O", "4a", 0.0963, 0.2881, 0.3918], ["O", "4a", 0.0968, 0.9816, 0.2249], ["O", "4a", 0.1012, 0.1552, 0.8149], ["O", "4a", 0.1296, 0.6646, 0.2623], ["O", "4a", 0.1964, 0.7158, 0.5593]]}}, "values": {"volume_Å3_per_atom": 15.57, "density_g_per_cm3": 6.36, "formation_energy_eV_per_atom": -0.712, "band_gap_eV": 2.82, "least_direct_gap_eV": 2.82, "magnetic_order": "none"}, "measured": ["Measured at 163 K: a = 5.683 Å, b = 12.394 Å and c = 16.849 Å (Cao et al., Inorganic Chemistry, 2011; COD 4327180). The relaxed volume is 0.3% smaller. In the measured cell, the relaxed fractional coordinates put every atom within 0.07 Å of its measured place."], "notes_on_the_results": {"notes": ["Relaxed Bi₂I₄O₁₃: space group P2_12_12_1, 76 atoms in the primitive cell, 15.57 Å³ per atom, 6.36 g/cm³", "Neighbours: Bi1 has 7 O at 2.28 to 2.66 Å [1 more O at 3.10 Å]. Bi2 has 8 O (5 at 2.27 to 2.38 and 3 at 2.70 to 2.88 Å). I1, I2 and I4 have 3 O at 1.83 to 1.89 Å [IO₃ trigonal pyramid]. I3 has 4 O at 1.83 to 2.06 Å. O1, O3 and O5 have 1 I at 1.85 to 1.89 Å and 1 Bi at 2.28 to 2.37 Å (I–O–Bi 118 to 143°). O2, O6, O11 and O13 have 1 I at 1.83 to 1.84 Å and 1 Bi at 2.58 to 2.88 Å (I–O–Bi 115 to 132°). O4 and O9 have 1 I at 1.85 Å. O7, O10 and O12 have 1 I at 1.89 to 2.06 Å and 2 Bi at 2.27 to 2.38 Å. O8 has 1 I at 1.86 Å and 2 Bi at 2.61 and 2.70 Å. The shortest Bi–Bi distance is 3.77 Å.", "Formation energy: −0.712 eV per atom, from rhombohedral Bi (space group R-3m), solid I₂ (space group Cmce) and O₂ molecules.", "Magnetism: no moments survive from a start with parallel spins.", "Band gap (optB86b-vdW): 2.82 eV, direct, at Γ. Spin–orbit coupling, which is left out, may narrow this gap. In our tests on 266 insulators with bismuth, pooled over methods from PBE and r²SCAN to hybrids and G₀W₀, it took 0.45 eV off the gap in the median, and up to 1.7."]}, "run_times": {"this_calculation": ["The learned potential PET-MAD, first guess at the structure, which DFT may not use (76 atoms): 23 s on 4 vCPUs (AMD EPYC).", "VASP, optB86b-vdW single point, 2 runs (76 atoms): 23 min (20 k-points) and 50 min (6 k-points, spin-polarised, light settings) on 32 vCPUs (AMD EPYC).", "The learned potential PET-OMat, finite-difference Hessian to precondition DFT's relaxation (76 atoms): 46 s on 4 vCPUs (AMD EPYC).", "VASP, optB86b-vdW relaxation (76 atoms, 6 k-points, 6 steps): 80 min on 32 vCPUs (Intel Xeon).", "VASP, optB86b-vdW single point with band energies (76 atoms, 8 k-points, bands at 36 k-points): 55 min on 32 vCPUs (Intel Xeon).", "Together these used 111 vCPU-hours."]}}